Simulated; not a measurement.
{"formula": "TlAcI", "space_group": "R-3m", "property": "band gap", "method": {"name": "HSE06, without phonons or spin–orbit coupling, but for the values that name the coupling", "program": "dft", "known_error": "In our tests on ten halides of Tl or Pb, HSE06 without spin–orbit coupling missed the measured gap by 0.3 eV on average, either way."}, "notes": ["The change that spin–orbit coupling makes to the gap is from HSE06 made self-consistent with it.", "In our tests on five halides of Tl or Pb, HSE06's gap with the coupling was 0.4 to 1.0 eV narrower than the measured one.", "Coordinates of k are in the reciprocal axes of the conventional cell."], "values": {"band_gap_eV": 0.62, "gap_type": "indirect", "valence_top_at": "zone-boundary point k = (0, 0, 1.5)", "conduction_bottom_at": "zone-boundary point k = (0, 0.5, 1)", "least_direct_gap_eV": 0.78, "least_direct_gap_at": "zone-boundary point k = (0, 0, 1.5)", "band_gap_with_spin_orbit_eV": 0.47, "least_direct_gap_with_spin_orbit_eV": 0.58}, "structure": {"cell": {"a": 4.817, "c": 35.47}, "sites": [["Tl", "6c", 0, 0, 0.1515], ["Ac", "6c", 0, 0, 0.4357], ["I", "6c", 0, 0, 0.2877]], "relaxed_in": "r²SCAN+rVV10", "starting_structure": "a calculated one from the Alexandria database"}, "ground_state": {"method": "r²SCAN+rVV10", "program": "dft", "energy_above_hull_meV_per_atom": 0, "band_gap_eV": 0.5, "band_gap_with_spin_orbit_eV": 0.37, "magnetic_order": "none"}, "notes_on_the_results": {"notes": ["The coupling changes the ground state's gap by at most a third, and on average narrows its direct gaps by under a third of the least one, so the bands are taken not to be inverted by it."]}, "run_times": {"this_property": ["HSE06 single point with band energies (6 atoms, 100 k-points, bands at 2 k-points): 22 s on 32 vCPUs (AMD EPYC).", "HSE06 single point with band energies (6 atoms, 64 k-points, bands at 2 k-points): 32 s on 16 vCPUs (Intel Xeon).", "HSE06+SOC single point with band energies (6 atoms, 64 k-points, bands at 1 k-point): 59 min on 32 vCPUs (Intel Xeon).", "Together these used 32 vCPU-hours."]}}